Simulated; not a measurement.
{"formula": "Si3N4", "space_group": "Fd-3m", "property": "relaxed structure and ground state", "method": {"name": "r²SCAN", "program": "VASP 6.6.1", "in_general": "The crystal is relaxed with density functional theory in VASP, a plane-wave PAW code, using r²SCAN, a meta-GGA functional, with spin. DFT starts from a learned potential's guess (PET-MAD or PET-OMat) where that lies near the starting structure, and from the starting structure too where the guess goes far. A few collinear magnetic orders are tried wherever a moment survives, and the relaxation keeps the starting symmetry unless such an order lowers it. All this is at 0 K, for perfectly ordered crystals, without zero-point energy, spin–orbit coupling, a Hubbard U or long-range dispersion forces. VASP gives the energies, forces and stresses, and our own optimiser moves the atoms and the cell, with the stress corrected for the finite cutoff."}, "structure": {"origin_choice": 2, "cell": {"a": 7.73}, "sites": [["Si", "8a", 0.125, 0.125, 0.125], ["Si", "16d", 0.5, 0.5, 0.5], ["N", "32e", 0.2574, 0.2574, 0.2574]], "relaxed_in": "r²SCAN", "starting_structure": "a calculated one from the Open Quantum Materials Database", "before_relaxation": {"space_group": "Fd-3m", "origin_choice": 2, "cell": {"a": 7.747}, "sites": [["Si", "8a", 0.125, 0.125, 0.125], ["Si", "16d", 0.5, 0.5, 0.5], ["N", "32e", 0.2574, 0.2574, 0.2574]]}}, "values": {"volume_Å3_per_atom": 8.25, "density_g_per_cm3": 4.03, "formation_energy_eV_per_atom": -1.111, "cohesive_energy_eV_per_atom": 5.84, "band_gap_eV": 4.02, "least_direct_gap_eV": 4.05, "magnetic_order": "none"}, "notes_on_the_results": {"notes": ["Relaxed Si₃N₄: space group Fd-3m, 14 atoms in the primitive cell, 8.25 Å³ per atom, 4.03 g/cm³", "Neighbours: Si1 has 4 N at 1.77 Å [SiN₄ tetrahedron]. Si2 has 6 N at 1.88 Å [SiN₆ octahedron, angles 86 to 94°]. N has 4 Si (1 at 1.77 and 3 at 1.88 Å). The shortest Si–Si distance is 2.73 Å.", "Formation energy: −1.111 eV per atom, from Si (space group Fd-3m) and N₂ molecules.", "Magnetism: no moments survive from a start with parallel spins.", "Band gap (r²SCAN): 4.02 eV, indirect, from a point near k = (0.28, 0.28, 0) to Γ. The least direct gap is 4.05 eV, at Γ. Here k is in the reciprocal axes of the conventional cell."]}, "run_times": {"this_calculation": ["VASP, r²SCAN single point, 2 runs (14 atoms): 51 s (4×4×4 k-mesh, spin-polarised, light settings) and 63 s (6×6×6 k-mesh) on 4 vCPUs (AMD EPYC).", "The learned potential PET-OMat, finite-difference Hessian to precondition DFT's relaxation (14 atoms): 11 s on 4 vCPUs (AMD EPYC).", "VASP, r²SCAN relaxation (14 atoms, 4×4×4 k-mesh, 2 steps): 79 s on 4 vCPUs (AMD EPYC).", "VASP, r²SCAN single point with band energies (14 atoms, 5×5×5 k-mesh, bands at 44 k-points): 2.0 min on 4 vCPUs (AMD EPYC).", "Together these used 22 vCPU-minutes."]}}